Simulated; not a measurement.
{"step": "cyclo[C(CH2CH3)CH2CH2CH2CH2CH]* → cyclo[C(CH2CH3)CH2CH2CH2CHCH]* + H*", "face": "Mo(110)", "about": "Part of a network of reactions for the thermal atomic layer deposition of Mo on itself. The slab was cut from the crystal at rev-vdW-DF2's lattice (a = 3.149 Å), and is 6.7 Å thick, with its lowest 50% of atoms held. In rev-vdW-DF2's tests of this slab with Cl, CO and an adatom, a finer k-mesh than the energies' moved an energy of adsorption by up to 0.03 eV (1.5%), a wider cell (where the site was the same) by 0.02 eV (0.8%), and more held layers by 0.02 eV (0.9%), where the percentages are of those energies' mean size. ", "method": "Plane-wave PAW DFT in our DFT code. rev-vdW-DF2 made the structures and vibrations, from starts that learned potentials proposed, and r²SCAN+rVV10, optB88-vdW and RPBE are single points on those structures. optB88-vdW is close kin to rev-vdW-DF2, so their agreement shows little, and RPBE has no dispersion, so it binds large fragments too weakly. A star marks what is adsorbed. Each fragment is alone in its cell on a clean face, where a film that grows is crowded and rough. Energies are electronic, with no zero-point energy unless they say so. The slab is Mo64, with its lowest 32 atoms held, in a cell of 1.12 nm² by 25 Å, with a dipole correction. Its k-mesh is 2×2 shifted for structures and 3×3 for energies, which are extrapolated from a Gaussian smearing of 0.2 eV. Each energy had a search for lower electronic states. rev-vdW-DF2's also tested for a magnet, and the other methods have spin only where it found one. Wavenumbers are with the slab held still, so by the reduced mass the stretch of a bond to one of its atoms is too low, by up to about half where that atom is much the lighter. Reactants and products are each at their lowest found, and apart, from runs that aren't among those timed here. Free molecules and solids were relaxed in rev-vdW-DF2 too, in cells and meshes of their own, and each method has one cutoff for them and the slab. Atoms count as bonded within 1.22 times the sum of their covalent radii plus 0.1 Å, and hollows of different stacking aren't told apart.", "search": "The learned potential PET-MAD began 18 scans and 40 guesses with the bonds half made, and refined the lowest, which it also tried at 24 other places. DFT tried 3 of the lowest paths, and a lower one may exist. Moves between sites and conformers are taken to be faster than the step. One calculator jumped between all these structures, which is the likely cause of any warning on its trajectory's energy.", "known_errors": ["Against 15 barriers of small molecules on Ru, Rh, Ir and NiAl, derived from measurements (three are those of functionals that match molecular beams, one of them RPBE), the mean absolute error was 0.41 eV (46% of the mean size) in rev-vdW-DF2, 0.50 (55%) in r²SCAN+rVV10, 0.35 (39%) in optB88-vdW and 0.16 (18%) in RPBE. On average rev-vdW-DF2 put the 7 from the gas 0.56 eV (77%) too low, the 5 splittings on the surface 0.29 eV (31%) too low and the 3 recombinations 0.28 eV (22%) too high. In rev-vdW-DF2, 29 differences between them of over 0.2 eV (0.87 on average) were 58% off, and 86% had the right sign. So rev-vdW-DF2 missed our pass mark (0.2 eV and 25%, with differences under 50% off and 85% right in sign). RPBE met it. Trends between faces are barely tested. No measured case had a halogen, a precursor or a large ligand, or was on Mo or a silicide.", "A random 162 steps were searched again on PET-MAD alone, about three times as hard and from another seed. In rev-vdW-DF2 its top was over 0.1 eV lower (about 14% of a typical barrier) in 24, and that much higher in 11. Only 10 of the lower ones were converged saddles that lead to the products, and those were at most 0.5 eV lower.", "As a test of the program alone, VASP made r²SCAN+rVV10 single points on the same structures for 1099 steps of smaller fragments without spin. Its barriers differed from our DFT code's by a mean 0.004 eV (0.6% of their mean size), and by at most 0.03."], "outcome": "The top is a saddle that was converged on DFT's forces, with a negative curvature along its mode. DFT relaxations from its two sides gave the structures before and after it. Those could stop at 0.05 eV/Å, so either may be a shelf and no true minimum.", "top_above_the_reactants_eV": {"rev-vdW-DF2": 0.18, "r²SCAN+rVV10": 0.18, "optB88-vdW": 0.2, "RPBE": 0.29, "range": "0.11 eV, 52% of their mean size (0.02 eV without RPBE)"}, "top_above_the_free_molecule_eV": {"rev-vdW-DF2": -1.42, "r²SCAN+rVV10": -1.68, "optB88-vdW": -1.31, "RPBE": 0.52, "range": "2.20 eV, 178% of their mean size (0.37 eV without RPBE)", "signs": "differ, but only by RPBE's"}, "reaction_energy_eV": {"rev-vdW-DF2": -0.54, "r²SCAN+rVV10": -0.65, "optB88-vdW": -0.46, "RPBE": -0.34, "range": "0.31 eV, 62% of their mean size (0.19 eV without RPBE)", "signs": "agree"}, "rates": {"about": "By transition-state theory, at kT/h over the highest in free energy of the top and the two sides, with no tunnelling, diffusion or count of equivalent paths. Where two fragments meet, a constant is per site, and is to be multiplied by both coverages. The adsorbate's atoms vibrate harmonically on a rigid slab, with imaginary modes and those under 50 cm⁻¹ raised to that, which understates the entropy of what is loosely bound.", "°C": [200, 300, 400], "forward": {"rev-vdW-DF2_zero_point_change_to_the_top_eV": -0.14, "rev-vdW-DF2_prefactor_over_the_top_at_300_°C_per_s": "5.4e+12", "log10_rate_constant_per_s": {"rev-vdW-DF2": [12.2, 12.4, 12.5], "r²SCAN+rVV10": [12.2, 12.4, 12.5], "optB88-vdW": [12.0, 12.2, 12.3], "RPBE": [11.0, 11.4, 11.6], "range": [1.2, 1.0, 0.9], "range_without_RPBE": [0.2, 0.2, 0.2]}}, "backward": {"rev-vdW-DF2_zero_point_change_to_the_top_eV": 0.01, "rev-vdW-DF2_prefactor_over_the_top_at_300_°C_per_s": "1.1e+13", "log10_rate_constant_per_s": {"rev-vdW-DF2": [5.2, 6.6, 7.6], "r²SCAN+rVV10": [4.1, 5.7, 6.8], "optB88-vdW": [5.8, 7.1, 8.0], "RPBE": [6.1, 7.4, 8.2], "range": [2.0, 1.7, 1.4], "range_without_RPBE": [1.7, 1.4, 1.2]}}, "from_the_gas": {"about": "Of an ideal gas that is trapped at every collision, and then either leaves or takes this step, on 15 sites a nm².", "collisions_per_site_and_s_at_10_Pa": [7700.0, 7000.0, 6400.0], "log10_chance_per_collision": {"rev-vdW-DF2": [0.0, 0.0, 0.0], "r²SCAN+rVV10": [0.0, 0.0, 0.0], "optB88-vdW": [0.0, 0.0, 0.0], "RPBE": [-9.3, -8.6, -8.1], "range": [9.3, 8.6, 8.1], "range_without_RPBE": [0.0, 0.0, 0.0]}}}, "in_rev-vdW-DF2": {"apart": {"cyclo[C(CH2CH3)CH2CH2CH2CH2CH]*": "H to 1 Mo (×3); C to 1 Mo (×2); C to 3 Mo", "cyclo[C(CH2CH3)CH2CH2CH2CHCH]*": "C to 1 Mo; H to 1 Mo (×2); C to 2 Mo (×2); C to 3 Mo", "H*": "H to 3 Mo"}, "along_the_path": {"before": {"eV_against_the_top_on_the_structures_mesh": -0.15, "parting_C11–H13_Å": 1.19, "bonded": "H to 1 Mo (×3); C to 1 Mo (×2); C to 3 Mo"}, "top": {"eV_against_the_top_on_the_structures_mesh": 0.0, "parting_C11–H13_Å": 1.52, "bonded": "H to 1 Mo (×3); C to 1 Mo (×2); C to 3 Mo"}, "after": {"eV_against_the_top_on_the_structures_mesh": -0.47, "parting_C11–H13_Å": 2.4, "bonded": "H to 1 Mo (×2); C to 1 Mo (×2); C to 3 Mo; H to 3 Mo"}}, "at_the_top": {"bonds_to_the_slab_Å": {"H6–Mo(s)": [2.14], "C8–Mo(s)": [2.22], "C9–Mo(s)": [2.36, 2.51, 2.6], "H10–Mo(s)": [2.14], "C11–Mo(s)": [2.35], "H13–Mo(s)": [1.8]}, "own_bonds_Å": {"C1–C5": 1.52, "C5–C8": 1.53, "C8–C9": 1.51, "C9–C11": 1.48, "C11–C14": 1.52, "C14–C17": 1.52, "C8–C20": 1.54, "C17–C20": 1.52}, "bader_charge_e": -0.85, "bader_charges_e": {"C1": 0.02, "C5": 0.04, "C8": -0.21, "C9": -0.32, "C11": -0.12, "C14": 0.05, "C17": 0.05, "C20": 0.04}, "work_function_eV": {"clean": 4.84, "with_it": 3.84}, "d_band_centre_of_the_bonded_atoms_when_clean_eV": -0.21, "largest_move_of_a_slab_atom_Å": 0.14, "wavenumbers_cm-1": "886i 60 81 96 137 170 174 202 239 274 310 319 351 434 452 461 489 587 643 700 741 821 842 865 896 940 981 1005 1023 1039 1050 1061 1070 1089 1116 1138 1164 1171 1216 1241 1263 1274 1305 1317 1332 1350 1371 1399 1411 1422 1432 1440 1755 2502 2593 2703 2829 2835 2844 2904 2941 2955 2971 2973 3004 3012", "structure_Å": "C1 0.00 0.00 3.29; H2 0.57 0.55 2.51; H3 0.55 -0.93 3.48; H4 0.02 0.61 4.20; C5 -1.43 -0.29 2.85; H6 -1.43 -1.17 2.13; H7 -1.98 -0.73 3.71; C8 -2.22 0.90 2.31; C9 -3.64 0.52 1.95; H10 -3.82 -0.60 2.07; C11 -4.80 1.30 2.43; H12 -5.64 0.65 2.73; H13 -5.60 2.17 1.48; C14 -4.56 2.43 3.42; H15 -4.57 2.00 4.43; H16 -5.38 3.17 3.37; C17 -3.21 3.11 3.21; H18 -3.20 3.65 2.23; H19 -3.05 3.90 3.96; C20 -2.09 2.08 3.28; H21 -2.08 1.68 4.32; H22 -1.11 2.57 3.14; Mo(s) -1.15 -1.24 0.01; Mo(s) -2.11 1.35 0.14; Mo(s) -3.92 -1.21 0.02; Mo(s) -4.80 1.37 0.08"}}, "notes": ["In RPBE the reactant lies above the free molecule at this structure, so that method's rates here mean little.", "No barrier was sought between the gas and its adsorbed state."], "run_times": ["a search for a fragment's poses with the learned potential PET-MAD (86 atoms): 263 s on 16 vCPUs (AMD EPYC).", "a search for a step's saddles with the learned potential PET-MAD (86 atoms): 328 s on 16 vCPUs (AMD EPYC).", "rev-vdW-DF2 search for a saddle and its ends in our DFT code, with the learned potential PET-MAD choosing the steps (86 atoms): 513 s on 16 vCPUs (AMD EPYC).", "rev-vdW-DF2 relaxation of a slab in our DFT code (64 atoms): 29 s on 16 vCPUs (AMD EPYC).", "rev-vdW-DF2 single point on a slab in our DFT code, with a search for lower electronic states, 3 runs (64 to 86 atoms): 20 to 281 s each on 16 vCPUs (AMD EPYC).", "r²SCAN+rVV10 single point on a slab in our DFT code, with a search for lower electronic states, 2 runs (64 to 86 atoms): 126 to 166 s each on 16 vCPUs (AMD EPYC).", "optB88-vdW single point on a slab in our DFT code, with a search for lower electronic states, 2 runs (64 to 86 atoms): 41 to 42 s each on 16 vCPUs (AMD EPYC).", "RPBE single point on a slab in our DFT code, with a search for lower electronic states, 2 runs (64 to 86 atoms): 41 to 45 s each on 16 vCPUs (AMD EPYC).", "rev-vdW-DF2 force constants of an adsorbate by finite differences in our DFT code, 4 runs (86 atoms): 369 to 599 s each on 16 vCPUs (AMD EPYC)."]}